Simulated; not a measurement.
{"series": "Exchange of hydroxide, oxide or water for H₂O₂, to give Cr(VI) with 2 × peroxide, at a net charge of q", "what_changes": "the net charge q, by protons", "about": "These values are gathered from the members' own records, and the series may have further members that aren't given here. A pair of members is compared in the methods that have both. The methods disagree on it if two put it in opposite orders, each by more than any stated margin, and it's otherwise too close to tell if one is within that margin. Signs are counted likewise. A percentage is null where the mean size is within the margin. Agreement between methods doesn't show that they're right.", "quantities": [{"quantity": "log₁₀ K of exchange, with 12 outer waters", "methods_and_checks": ["Single points in def2-TZVPD and SMD water, with any CCSD(T) in a local approximation (DLPNO) and near its basis limit, on B3LYP-D4's structures and vibrations of the lowest forms that a learned potential proposed, at 25 °C. Any CCSD(T) has ωB97M-V's outer waters. All methods share their arrangements, which scatter by about 6 kJ/mol a solute, so small differences between members may be chance. We found too few measured constants of this sort to check it. As a rough guide, this is the check of our binding constants. Against 553 binding constants that were measured, or follow from measured constants, ωB97M-V's values with 12 outer waters were 2.5 powers of ten off on average (50% of their mean size), with a mean error of +1.8.", "The local approximation can err more for a metal's oxo ions than for other species. On seven such reactions it was within 0.04 eV of canonical CCSD(T) for four, and off by 1.0, 2.2 and 2.3 powers of ten for the rest, the last being for HMnO₄'s pKa with no outer waters, which it puts at −2.0 against the canonical −4.3 (about 50% off)."], "members": [{"member": "q = 0", "note": "[CrO₂(O₂)(H₂O)] + H₂O₂ ⇌ [CrO(O₂)₂(H₂O)] + H₂O. Its record lists a doubt.", "ωB97M-V": 3.8, "PBE0-D3(BJ)": 2.3, "r²SCAN-D4": 3.3, "CCSD(T)": 3.2}, {"member": "q = −1", "note": "[CrO₂(O₂)(OH)]⁻ + H₂O₂ ⇌ [CrO(O₂)₂(OH)]⁻ + H₂O. Its record lists a doubt.", "ωB97M-V": 5.2, "PBE0-D3(BJ)": 5.6, "r²SCAN-D4": 5.6, "CCSD(T)": 5.9}], "agreement": {"margin": 0.5, "all methods": {"on_each_member's_sign": {"agree": 2, "disagree": 0}, "on_each_pair's_order": {"agree": 1, "disagree": 0}}, "PBE0-D3(BJ) against ωB97M-V": {"on_each_member's_sign": {"agree": 2, "disagree": 0}, "on_each_pair's_order": {"agree": 1, "disagree": 0}, "mean_difference": -0.55, "mean_absolute_difference_as_percent_of_the_mean_size": 21.1, "mean_absolute_difference_in_changes_between_members_as_percent_of_their_mean_size": 135.7}, "r²SCAN-D4 against ωB97M-V": {"on_each_member's_sign": {"agree": 2, "disagree": 0}, "on_each_pair's_order": {"agree": 1, "disagree": 0}, "mean_difference": -0.05, "mean_absolute_difference_as_percent_of_the_mean_size": 10.0, "mean_absolute_difference_in_changes_between_members_as_percent_of_their_mean_size": 64.3}, "CCSD(T) against ωB97M-V": {"on_each_member's_sign": {"agree": 2, "disagree": 0}, "on_each_pair's_order": {"agree": 1, "disagree": 0}, "mean_difference": 0.05, "mean_absolute_difference_as_percent_of_the_mean_size": 14.4, "mean_absolute_difference_in_changes_between_members_as_percent_of_their_mean_size": 92.9}}}, {"quantity": "log₁₀ K of exchange, with no outer waters", "methods_and_checks": ["Single points in def2-TZVPD and SMD water, with any CCSD(T) in a local approximation (DLPNO) and near its basis limit, on B3LYP-D4's structures and vibrations of the lowest forms that a learned potential proposed, at 25 °C. Each species' form was chosen by ωB97M-V, allowing for outer waters, and so needn't be its lowest without them, or in another method. We found too few measured constants of this sort to check it. As a rough guide, this is the check of our binding constants. Against 553 binding constants that were measured, or follow from measured constants, ωB97M-V's values with no outer waters were 9.3 powers of ten off on average (185% of their mean size), with a mean error of +9.3.", "The local approximation can err more for a metal's oxo ions than for other species. On seven such reactions it was within 0.04 eV of canonical CCSD(T) for four, and off by 1.0, 2.2 and 2.3 powers of ten for the rest, the last being for HMnO₄'s pKa with no outer waters, which it puts at −2.0 against the canonical −4.3 (about 50% off)."], "members": [{"member": "q = 0", "note": "[CrO₂(O₂)(H₂O)] + H₂O₂ ⇌ [CrO(O₂)₂(H₂O)] + H₂O. Its record lists a doubt.", "ωB97M-V": 5.4, "PBE0-D3(BJ)": 5.7, "r²SCAN-D4": 7.6, "LC-ωPBE-D3(BJ)": 5.8, "CCSD(T)": 4.9}, {"member": "q = −1", "note": "[CrO₂(O₂)(OH)]⁻ + H₂O₂ ⇌ [CrO(O₂)₂(OH)]⁻ + H₂O. Its record lists a doubt.", "ωB97M-V": 2.7, "PBE0-D3(BJ)": 2.5, "r²SCAN-D4": 4.0, "LC-ωPBE-D3(BJ)": 3.0, "CCSD(T)": 3.4}], "agreement": {"margin": 0.5, "all methods": {"on_each_member's_sign": {"agree": 2, "disagree": 0}, "on_each_pair's_order": {"agree": 1, "disagree": 0}}, "PBE0-D3(BJ) against ωB97M-V": {"on_each_member's_sign": {"agree": 2, "disagree": 0}, "on_each_pair's_order": {"agree": 1, "disagree": 0}, "mean_difference": 0.05, "mean_absolute_difference_as_percent_of_the_mean_size": 6.2, "mean_absolute_difference_in_changes_between_members_as_percent_of_their_mean_size": 18.5}, "r²SCAN-D4 against ωB97M-V": {"on_each_member's_sign": {"agree": 2, "disagree": 0}, "on_each_pair's_order": {"agree": 1, "disagree": 0}, "mean_difference": 1.75, "mean_absolute_difference_as_percent_of_the_mean_size": 43.2, "mean_absolute_difference_in_changes_between_members_as_percent_of_their_mean_size": 33.3}, "LC-ωPBE-D3(BJ) against ωB97M-V": {"on_each_member's_sign": {"agree": 2, "disagree": 0}, "on_each_pair's_order": {"agree": 1, "disagree": 0}, "mean_difference": 0.35, "mean_absolute_difference_as_percent_of_the_mean_size": 8.6, "mean_absolute_difference_in_changes_between_members_as_percent_of_their_mean_size": 3.7}, "CCSD(T) against ωB97M-V": {"on_each_member's_sign": {"agree": 2, "disagree": 0}, "on_each_pair's_order": {"agree": 1, "disagree": 0}, "mean_difference": 0.1, "mean_absolute_difference_as_percent_of_the_mean_size": 14.8, "mean_absolute_difference_in_changes_between_members_as_percent_of_their_mean_size": 44.4}}}, {"quantity": "the product's shortest bond from the centre to that ligand, in Å", "methods_and_checks": ["B3LYP-D4 in C-PCM water, with no outer waters. Each species' form was chosen by ωB97M-V, allowing for outer waters, and so needn't be its lowest without them, or in another method."], "members": [{"member": "q = 0", "note": "In [CrO(O₂)₂(H₂O)].", "B3LYP-D4": 1.801}, {"member": "q = −1", "note": "In [CrO(O₂)₂(OH)]⁻.", "B3LYP-D4": 1.826}]}]}